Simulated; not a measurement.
{"formula": "Sr3HfTi2O9", "space_group": "P-3m1", "property": "lattice thermal conductivity", "of": {"temperature_K": 300}, "method": {"name": "harmonic phonons by finite displacements in r²SCAN", "program": "Our DFT code for the forces and phonopy 4.13 for the interpolation, with our own scripts for the force constants and sums", "known_error": "In our tests of r²SCAN, 11 of 136 crystals with a measured structure had an imaginary mode, and in 7 crystals whose lowest mode was at 20i to 73i cm⁻¹, VASP's lay within 9 cm⁻¹ of it."}, "notes": ["The values leave out spin–orbit coupling.", "The remaining notes are on the crystal's structure and ground state.", "The gap in r²SCAN is typically 20 to 30% too narrow, by our tests."], "caution": "Some of these results are doubtful; see the notes after them.", "values": {"conductivity_W_per_m_K": null}, "structure": {"cell": {"a": 5.619, "c": 6.899}, "sites": [["Sr", "1a", 0, 0, 0], ["Sr", "2d", "1/3", "2/3", 0.3245], ["Hf", "1b", 0, 0, 0.5], ["Ti", "2d", "1/3", "2/3", 0.8375], ["O", "3e", 0.5, 0, 0], ["O", "6i", 0.171, 0.829, 0.674]], "relaxed_in": "r²SCAN", "starting_structure": "a calculated one from the Alexandria database"}, "ground_state": {"method": "r²SCAN", "program": "our DFT code", "energy_above_hull_meV_per_atom": 18, "magnetic_order": "none"}, "notes_on_the_results": {"notes": ["No conductivity was calculated, since the Boltzmann equation needs every phonon to be real.", "There are imaginary modes at 2 of the 4 wavevectors that were calculated. The lowest calculated mode is 115i cm⁻¹ at A. It has 100% of its kinetic energy on O, and moves the atoms mostly perpendicular to c. O moves furthest. So the crystal would distort at 0 K, unless zero-point motion prevents it. Heat can make such a structure stable, which harmonic phonons can't show."]}, "run_times": {"this_property": ["Our DFT code, r²SCAN single point (15 atoms, 144 k-points): 14 s on 4 vCPUs (AMD EPYC).", "Our DFT code, r²SCAN single point, 52 runs: from 11 s (15 atoms, 144 k-points) to 27 s (30 atoms, 72 k-points) on 16 vCPUs (AMD EPYC), summing to 18 min.", "Our DFT code, r²SCAN DFPT permittivity and Born charges with their ground state (15 atoms, 100 k-points, further k-points of its own for the field's response): 18 s on 16 vCPUs (AMD EPYC).", "phonopy, phonon spectrum and thermal properties from given force constants (15 atoms): 4 s on 4 vCPUs (AMD EPYC).", "phonopy, phonon density of states from given force constants (15 atoms): 3 s on 4 vCPUs (AMD EPYC).", "Together these used 4.8 vCPU-hours."]}}